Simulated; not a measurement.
{"formula": "KNp4O12", "space_group": "C2/m", "property": "relaxed structure and formation energy", "method": {"name": "r²SCAN+U (U = 1 eV on Np)", "program": "dft", "known_error": "On 18 oxides and halides of Np and Pu in our tests, each left out of the fit of its elements' energies, it missed measured formation enthalpies by 0.04 eV per atom on average, but, partly against estimated enthalpies, it put some halides 0.05 to 0.27 too low."}, "notes": ["A learned potential took the relaxation's first steps, and DFT finished it. No distortion of lower symmetry was looked for, except any that an order of spins or orbitals brings, so the crystal may be unstable against one.", "The values with spin–orbit coupling rest on a further run, with no atom moved and the spins started along c. All the others leave it out.", "The hull is built from a list of measured and predicted phases of these elements, in the same method. Most of those were relaxed by a learned potential and then loosely by DFT, which in a few left the potential's cell as it was.", "The energies of the metals with a U, and of O₂, F₂ and Cl₂, each have a shift that is fitted to measured formation enthalpies.", "A label such as Np1 counts that element's sites, in the structure's order.", "The formation energy is relative to bcc K, Np's fitted energy and O₂'s fitted energy.", "The moments on neptunium are the spins alone, without the orbital moment, which opposes the spin and is usually as large or larger. The real moments on neptunium, and their order, may be quite different, or they may vanish.", "Neptunium has no stable isotope, so this crystal is radioactive.", "The formation energy isn't corrected for spin–orbit coupling.", "In our tests on NpO₂ and PuO₂, the gap in r²SCAN+U was 0.9 to 1.4 eV too narrow (against the measured gaps in McCleskey et al., J. Appl. Phys. 113, 013515, 2013).", "With spin–orbit coupling a gap in r²SCAN+U is usually too narrow, so it needn't be nearer the real one than the gap without.", "r²SCAN+U can choose the wrong magnetic order, or give one to a crystal that really has none.", "With a U, an order of the f orbitals can distort a crystal far more than it really does."], "caution": "Some of these results are doubtful; see the notes after them.", "structure": {"cell": {"a": 8.388, "b": 11.785, "c": 7.27, "beta": 124.35}, "sites": [["K", "2a", 0, 0, 0], ["Np", "2c", 0, 0, 0.5], ["Np", "2d", 0, 0.5, 0.5], ["Np", "4e", 0.25, 0.25, 0], ["O", "4g", 0, 0.2453, 0], ["O", "4i", 0.27, 0, 0.4854], ["O", "8j", 0.1092, 0.1162, 0.7334], ["O", "8j", 0.1471, 0.3679, 0.787]], "relaxed_in": "r²SCAN+U (U = 1 eV on Np)", "before_relaxation": {"source": "a calculated one from the Alexandria database", "space_group": "Im-3m", "cell": {"a": 8.347}, "sites": [["K", "2a", 0, 0, 0], ["Np", "8c", 0.25, 0.25, 0.25], ["O", "24h", 0, 0.2461, 0.2461]]}}, "values": {"formation_energy_eV_per_atom": -2.89, "energy_above_hull_meV_per_atom": 26, "band_gap_eV": 1.72, "density_g_per_cm3": 6.6, "volume_Å3_per_atom": 17.45, "magnetic_order": "antiferromagnetic", "kind_of_order_is_decided_in_this_method": true, "net_moment_μB_per_formula_unit": 0.0, "band_gap_with_spin_orbit_eV": 1.17, "dimensions_of_bonding": 3, "is_polar": false, "nearest_neighbours_Å": {"Np–O": 1.87, "K–O": 2.89}, "neighbours": {"K": "12 O at 2.89 to 2.93 Å [KO₁₂ cuboctahedron]", "Np1": "6 O (4 at 1.96 and 2 at 2.33 Å) [NpO₆ octahedron, uneven bonds]", "Np2": "6 O (2 at 1.87 and 4 at 2.32 Å, the nearest two 180° apart) [NpO₆ octahedron, uneven bonds, angles 84 to 96°]", "Np3": "6 O (2 at 1.89, 2 at 2.10 and 2 at 2.25 Å) [NpO₆ octahedron, uneven bonds, angles 87 to 93°]", "O1": "2 Np at 2.10 Å (177° apart) and 1 K at 2.89 Å", "O2, O3 and O4": "2 Np (1 at 1.87 to 1.96 and 1 at 2.25 to 2.33 Å) (174 to 177° apart) and 1 K at 2.90 to 2.93 Å"}, "shortest_distances_of_other_pairs_Å": {"K–Np": 3.62}, "lowest_mixture_of_other_formulas": [{"formula": "NpO3", "space_group": "I4/mcm", "share_of_atoms": 0.471, "formation_energy_eV_per_atom": -2.846, "structure_is_by_analogy": true}, {"formula": "K2Np2O7", "space_group": "Imma", "share_of_atoms": 0.324, "formation_energy_eV_per_atom": -2.816, "structure_is_from": "Alexandria"}, {"formula": "Np2O5", "space_group": "C2/c", "share_of_atoms": 0.206, "formation_energy_eV_per_atom": -3.232, "structure_is_from": "the Materials Project"}], "energy_above_that_mixture_meV_per_atom": 26}, "notes_on_the_results": {"notes": ["The crystal's relaxation began in space group Im-3m with 17 atoms in the primitive cell, and didn't keep that symmetry.", "Through its 6 O, each Np shares corners with 6 Np (Np–O–Np 174 to 177°). That count leaves out K.", "Another structure of this formula, one from Alexandria in space group Im-3m, lies 58 meV per atom above the crystal.", "Occupations of the f shells' natural orbitals, out of 1 for each spin, with U = 1 eV on Np: Np3, majority 1.00, 0.50, 0.33, 0.25, 0.17, 0.15, 0.09 and minority 0.41, 0.24, 0.19, 0.14, 0.13, 0.09, 0.00; Np1, majority 1.00, 0.44, 0.43, 0.20, 0.18, 0.14, 0.13 and minority 0.32 × 2, 0.17, 0.15, 0.12 × 2, 0.00; Np2, majority 0.99 × 2, 0.50, 0.21 × 2, 0.06, 0.03 and minority 0.37, 0.16 × 2, 0.05, 0.04, 0.02, 0.00. These 5f orbitals are found without spin–orbit coupling, which would mix them, so the real states are combinations of them.", "The electrons with a U may settle in several states, and this is the lowest that a search found in this cell. The orbitals with a U have less symmetry than the starting structure, and the atoms were free to follow.", "Whether the band gap is direct is left open, since the calculated cell, of 34 atoms, is nearly 8 copies of a smaller one, whose bands it folds together.", "Its band edges weren't searched for again with spin–orbit coupling, so its gap with that may be too wide."]}, "run_times": {"relaxation_and_ground_state": ["The learned potential PET-OMat, first guess at the structure, which DFT may not use (17 atoms): 7 s on 4 vCPUs (AMD EPYC).", "r²SCAN+U single point, 47 runs: from 24 s (17 atoms, 3×3×3 k-mesh, spin-polarised, light settings) to 5.6 min (17 atoms, 5×5×5 k-mesh, spin-polarised) on 4 vCPUs, summing to 84 min.", "r²SCAN+U single point, 3 runs (spin-polarised): from 6 s (17 atoms, 32 k-points) to 65 s (68 atoms, 48 k-points) on one H100 GPU, summing to 2.1 min.", "r²SCAN+U single point, 3 runs (spin-polarised): from 47 s (34 atoms, 16 k-points, light settings) to 2.5 min (34 atoms, 90 k-points) on 16 vCPUs, summing to 4.7 min.", "r²SCAN+U search for the lowest filling of the orbitals, 3 runs (spin-polarised, light settings): from 36 s (34 atoms, 4 k-points) to 4.1 min (17 atoms, 8 k-points) on 4 vCPUs, summing to 7.9 min.", "r²SCAN+U relaxation, 4 runs (17 atoms, spin-polarised): from 2.6 min (36 k-points, 5 steps) to 11 min (6×6×6 k-mesh, 5 steps) on 4 vCPUs, summing to 22 min.", "r²SCAN+U relaxation, 2 runs (spin-polarised): 2.3 min (17 atoms, 720 k-points, 2 steps) and 35 min (68 atoms, 16 k-points, 20 steps) on 16 vCPUs (AMD EPYC).", "r²SCAN+U relaxation (17 atoms, 192 k-points, spin-polarised, 16 steps): 19 min on 32 vCPUs (AMD EPYC).", "r²SCAN+U relaxation, 2 runs (17 atoms, spin-polarised): 29 s (5×5×5 k-mesh, 5 steps) and 33 s (4×4×4 k-mesh, 9 steps) on one H100 GPU.", "r²SCAN+U relaxation, with its SCF unconverged (17 atoms, 192 k-points, spin-polarised): 2.6 min on 16 vCPUs (AMD EPYC).", "r²SCAN+U single point with band energies (34 atoms, 90 k-points, bands at 48 k-points, spin-polarised): 19 s on one H100 GPU.", "r²SCAN+U single point with band energies (34 atoms, 90 k-points, bands at 33 k-points, spin-polarised): 2.1 min on 16 vCPUs (AMD EPYC).", "r²SCAN+U single point with band energies (34 atoms, 18 k-points, bands at 10 k-points, spin-polarised): 2.4 min on 4 vCPUs (Intel Xeon 6975P-C).", "r²SCAN+U+SOC single point with band energies (34 atoms, 18 k-points, bands at 10 k-points): 10 min on 16 vCPUs (Intel Xeon 6975P-C).", "Together these used 33 vCPU-hours and 3.5 min of an H100."]}}